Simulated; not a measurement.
{"formula": "TbErAc2O6", "space_group": "P2_1/c", "property": "effective masses", "method": {"name": "r²SCAN without spin–orbit coupling or phonons, as the bare bands' conductivity masses, averaged over each edge's carriers at 300 K", "program": "Our DFT code and BoltzTraP2 26.3.1"}, "notes": ["A carrier's mass is the harmonic mean over directions.", "The distance to the next band is the least at one k-point, among the states within 0.1 eV of the edge.", "Spin–orbit coupling on its heavy atoms can change the masses markedly.", "Real 4f levels, which are left out, can lie within the gap, and then take the place of a band edge.", "Coordinates of k are in the reciprocal axes of the conventional cell.", "The remaining notes are on the crystal's structure and ground state.", "Tb and Er are calculated as trivalent, with their 4f electrons held in the core, so those moments and levels are left out. Their PAW files are pslibrary's, regenerated with an added f projector that was set by agreement with VASP.", "Tb's filled 4f level can really lie above the anions' bands, and narrow the gap greatly.", "The gap in r²SCAN is usually too narrow, unless a real 4f level lies inside it.", "The ground state's values with spin–orbit coupling are our DFT code's without it, plus the changes that VASP finds in r²SCAN, since our DFT code can't add it with our PAW files that hold 4f electrons in the core."], "caution": "Some of these results are doubtful; see the notes after them.", "structure": {"cell": {"a": 6.004, "b": 6.165, "c": 10.479, "beta": 124.89}, "sites": [["Tb", "2a", 0, 0, 0], ["Er", "2d", 0.5, 0, 0.5], ["Ac", "4e", 0.2633, 0.047, 0.7499], ["O", "4e", 0.1399, 0.0461, 0.2525], ["O", "4e", 0.2616, 0.698, 0.0601], ["O", "4e", 0.3644, 0.2022, 0.061]], "relaxed_in": "r²SCAN", "starting_structure": "a calculated one from the Alexandria database"}, "values": {"electron_mass_mₑ": 0.37, "electron_masses_by_direction_mₑ": {"at 2° from the normal to the ab plane": 0.35, "along b": 0.37, "at 2° from a": 0.38}, "electron_density_of_states_mass_mₑ": 0.36, "effective_density_of_conduction_states_at_300_K_per_cm3": 5.4e+18, "conduction_bottom_at": "Γ", "distance_to_the_next_conduction_band_eV": 0.27, "hole_mass_mₑ": 3.3, "hole_masses_by_direction_mₑ": {"at 2° from a": 2.2, "along b": 4.1, "at 2° from the normal to the ab plane": 4.7}, "hole_density_of_states_mass_mₑ": 7.0, "effective_density_of_valence_states_at_300_K_per_cm3": 4.6e+20, "valence_top_at": "near k = (0.32, 0.14, −0.35)", "distance_to_the_next_valence_band_eV": 0.0}, "ground_state": {"method": "r²SCAN", "program": "our DFT code", "energy_above_hull_meV_per_atom": 0, "magnetic_order_without_4f_moments": "none"}, "notes_on_the_results": {"on_the_method": {"known_error": "We have no test on bands as narrow as its holes', whose masses depend strongly on the functional, and whose real carriers often hop as small polarons."}}, "run_times": {"this_property": ["Our DFT code, r²SCAN single point with band energies, 6 runs (20 atoms, 36 k-points): from 25 s (bands at 88 k-points) to 84 s (bands at 320 k-points) on 16 vCPUs (Intel Xeon), summing to 5.7 min.", "Our DFT code, r²SCAN single point with band energies (20 atoms, 36 k-points, bands at 1 k-point): 34 s on 4 vCPUs (Intel Xeon).", "BoltzTraP2, band interpolation and Boltzmann transport (20 atoms, 12 bands, 654 irreducible k-points): 28 s on 4 vCPUs (AMD EPYC).", "Together these used 96 vCPU-minutes."]}}